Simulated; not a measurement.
{"formula": "CdS", "space_group": "P6_3mc", "property": "the optical frequencies, with the atoms that move in each", "method": {"name": "lattice dynamics at Γ, starting from the crystal as relaxed in r²SCAN0", "program": "our DFT code", "run_in": "r²SCAN0", "as_run": ["Our DFT code calculated the vibrations at Γ by perturbation theory in r²SCAN0, for the relaxed crystal."], "in_general": "The harmonic frequencies at the zone centre of the primitive cell are calculated in the ground state's own method and magnetic order, for a metal or an insulator. They leave out the longitudinal shift, anharmonicity and the rest of the zone, so they can't show that a crystal is stable. Against 15 or more crystals' measurements, r²SCAN's and HSE06's highest frequency was typically 2 or 3% off, more if soft. Our DFT code gives the force constants, or VASP the forces on displaced atoms, from which our own scripts take them. The scripts impose the crystal's symmetry and the acoustic sum rule, and find the modes."}, "notes": ["Our DFT code calculated the vibrations at Γ by perturbation theory in r²SCAN0, for the relaxed crystal."], "structure": {"cell": {"a": 4.151, "c": 6.736}, "sites": [["Cd", "2b", "1/3", "2/3", 0], ["S", "2b", "1/3", "2/3", 0.3772]], "relaxed_in": "r²SCAN0", "starting_structure": "a measured one from the Crystallography Open Database"}, "values": {"lowest_optical_vibration_at_Γ_in_cm⁻¹": 45, "highest_vibration_at_Γ_without_the_longitudinal_shift_in_cm⁻¹": 305}, "notes_on_the_results": {"notes": ["Optical vibrations at Γ in cm⁻¹, each with the element that has the largest share of its kinetic energy: 45 (×2, 83% Cd), 138 (98% Cd), 229 (78% S), 237 (×2, 78% S), 251 (×2, 83% S), 305 (98% S). In a polar crystal these are the transverse frequencies.", "Each element's frequency in cm⁻¹, if one of its atoms moved in every primitive cell, all in step, with the other atoms held, as a root mean square over sites and directions: Cd 117 and S 233. The root mean square of all the frequencies at Γ, with the three acoustic ones as zero, is 184 cm⁻¹."]}, "run_times": {"this_calculation": ["Our DFT code, r²SCAN0 DFPT Γ-point phonons with their ground state (4 atoms, 196 k-points): 2.5 min on 16 vCPUs (Intel Xeon)."]}}